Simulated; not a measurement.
{"formula": "HoPO4", "space_group": "I4_1/amd", "property": "the optical frequencies, with the atoms that move in each", "method": {"name": "lattice dynamics at Γ, starting from the crystal as relaxed in AM05", "program": "VASP 6.6.1", "run_in": "AM05", "as_run": ["VASP calculated the vibrations at Γ from displacements in AM05, for the relaxed crystal."], "in_general": "The harmonic frequencies at the zone centre of the primitive cell are calculated in the ground state's own method and magnetic order, for a metal or an insulator. They leave out the longitudinal shift, anharmonicity and the rest of the zone, so they can't show that a crystal is stable. Against 15 or more crystals' measurements, r²SCAN's and HSE06's highest frequency was typically 2 or 3% off, more if soft. Our DFT code gives the force constants, or VASP the forces on displaced atoms, from which our own scripts take them. The scripts impose the crystal's symmetry and the acoustic sum rule, and find the modes.", "caveats": ["Our PAW files hold the 4f electrons of Ho in the core, as those of a trivalent ion, so its 4f moments and levels are left out unless a method treats that shell by name."]}, "notes": ["VASP calculated the vibrations at Γ from displacements in AM05, for the relaxed crystal."], "values": {"lowest_optical_vibration_at_Γ_in_cm⁻¹": 119, "highest_vibration_at_Γ_without_the_longitudinal_shift_in_cm⁻¹": 1044}, "structure": {"origin_choice": 2, "cell": {"a": 6.877, "c": 5.974}, "sites": [["Ho", "4a", 0, 0.75, 0.125], ["P", "4b", 0, 0.25, 0.375], ["O", "16h", 0, 0.0745, 0.213]], "relaxed_in": "AM05", "starting_structure": "a measured one from the Crystallography Open Database"}, "notes_on_the_results": {"notes": ["Optical vibrations at Γ in cm⁻¹, each with the element that has the largest share of its kinetic energy: 119 (100% O), 129 (×2, 78% Ho), 139 (94% Ho), 182 (×2, 74% O), 192 (×2, 48% O), 227 (100% O), 263 (55% O), 286 (×2, 74% O), 299 (67% O), 314 (100% O), 327 (×2, 96% O), 399 (100% O), 469 (100% O), 496 (×2, 72% O), 541 (100% O), 554 (×2, 79% O), 607 (66% O), 629 (70% O), 960 (100% O), 972 (×2, 59% O), 974 (100% O), 1001 (×2, 59% O), 1042 (55% O), 1044 (60% O). In a polar crystal these are the transverse frequencies.", "Each element's frequency in cm⁻¹, if one of its atoms moved in every primitive cell, all in step, with the other atoms held, as a root mean square over sites and directions: Ho 150, P 721 and O 582. The root mean square of all the frequencies at Γ, with the three acoustic ones as zero, is 562 cm⁻¹."]}, "run_times": {"this_calculation": ["VASP, AM05 forces in one displaced cell for Γ phonons, 8 runs (12 atoms, 4×4×4 k-mesh): 43 to 82 s each on 16 vCPUs, summing to 8.6 min."]}}